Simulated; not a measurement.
{"formula": "C18H15ISn", "space_group": "P-1", "property": "relaxed structure and formation energy", "method": {"name": "r²SCAN+rVV10", "program": "dft", "known_error": "On molecular and organic crystals with hydrogen in our tests, none with a Hubbard U, it put 14 formation energies 0.1 eV per atom below their measured enthalpies, and made volumes 5% too small, on average. Its competing phases and elements may have used any of our builds. Put on one zero, their energies agreed within 0.13 meV per atom in nine of ten, but about one magnetic run in fifty ended in another state."}, "notes": ["The values with spin–orbit coupling rest on a further run, with no atom moved. All the others leave it out.", "The hull is built from a list of measured and predicted phases of these elements, in the same method. Most of those were relaxed by a learned potential and then loosely by DFT, which in a few left the potential's cell as it was.", "The formation energy leaves out zero-point energy, which matters with so much hydrogen.", "The cohesive energy is relative to free atoms, and not to free molecules.", "An organic compound can lie far above the hull and still keep, since its bonds change only over high barriers.", "The groups are judged by their atoms' distances, and leave out bonds to metals.", "A label such as C1 counts that element's sites, in the structure's order.", "Our list of phases has no other structure of this formula, so none was compared.", "In a crystal of molecules, the gap in r²SCAN+rVV10 was typically 35 to 45% narrower than by G₀W₀ in our tests."], "structure": {"cell": {"a": 9.409, "b": 9.397, "c": 9.882, "alpha": 76.53, "beta": 82.04, "gamma": 71.77}, "sites": [["Sn", "2i", 0.1635, 0.3854, 0.2695], ["C", "2i", 0.0177, 0.2749, 0.7744], ["C", "2i", 0.0308, 0.6919, 0.6958], ["C", "2i", 0.0399, 0.1176, 0.8023], ["C", "2i", 0.062, 0.7713, 0.5624], ["C", "2i", 0.0788, 0.9418, 0.1433], ["C", "2i", 0.1309, 0.6589, 0.7986], ["C", "2i", 0.1246, 0.626, 0.2007], ["C", "2i", 0.1939, 0.8132, 0.5309], ["C", "2i", 0.2195, 0.8442, 0.1144], ["C", "2i", 0.2624, 0.7017, 0.767], ["C", "2i", 0.243, 0.6867, 0.1441], ["C", "2i", 0.2949, 0.7768, 0.6327], ["C", "2i", 0.2878, 0.3088, 0.4509], ["C", "2i", 0.3271, 0.1554, 0.5187], ["C", "2i", 0.3304, 0.4141, 0.5034], ["C", "2i", 0.412, 0.3663, 0.6213], ["C", "2i", 0.4082, 0.1078, 0.6367], ["C", "2i", 0.4512, 0.2131, 0.6874], ["H", "2i", -0.0144, 0.7988, 0.4811], ["H", "2i", 0.1119, 0.3194, 0.7323], ["H", "2i", 0.1082, 0.599, 0.9035], ["H", "2i", 0.0609, 0.0644, 0.1208], ["H", "2i", 0.1502, 0.0411, 0.7823], ["H", "2i", 0.2182, 0.8717, 0.4258], ["H", "2i", 0.3406, 0.6746, 0.8468], ["H", "2i", 0.3104, 0.8916, 0.0675], ["H", "2i", 0.2951, 0.0717, 0.4797], ["H", "2i", 0.3004, 0.5341, 0.4529], ["H", "2i", 0.3539, 0.6118, 0.1219], ["H", "2i", 0.3998, 0.8052, 0.607], ["H", "2i", 0.4389, -0.0113, 0.6896], ["H", "2i", 0.4445, 0.4488, 0.661], ["H", "2i", 0.516, 0.1749, 0.7783], ["I", "2i", 0.3455, 0.2505, 0.0636]], "relaxed_in": "r²SCAN+rVV10", "before_relaxation": {"source": "a measured one from the Crystallography Open Database", "space_group": "P-1", "cell": {"a": 9.606, "b": 9.609, "c": 10.118, "alpha": 77.02, "beta": 81.58, "gamma": 72.97}, "sites": [["Sn", "2i", 0.1733, 0.3808, 0.2737], ["C", "2i", 0.0029, 0.2928, 0.7784], ["C", "2i", 0.0191, 0.6902, 0.701], ["C", "2i", 0.0236, 0.1419, 0.8091], ["C", "2i", 0.0636, 0.762, 0.5747], ["C", "2i", 0.0891, 0.9194, 0.1462], ["C", "2i", 0.1075, 0.6604, 0.8048], ["C", "2i", 0.136, 0.6134, 0.2085], ["C", "2i", 0.1935, 0.8005, 0.5497], ["C", "2i", 0.2265, 0.8283, 0.1299], ["C", "2i", 0.2377, 0.6998, 0.7815], ["C", "2i", 0.2499, 0.6765, 0.1609], ["C", "2i", 0.2792, 0.7689, 0.6541], ["C", "2i", 0.2886, 0.306, 0.4514], ["C", "2i", 0.3259, 0.1608, 0.5152], ["C", "2i", 0.3255, 0.4067, 0.5074], ["C", "2i", 0.398, 0.3615, 0.6229], ["C", "2i", 0.3989, 0.1144, 0.6303], ["C", "2i", 0.434, 0.2164, 0.6835], ["H", "2i", 0.007, 0.782, 0.511], ["H", "2i", 0.065, 0.341, 0.757], ["H", "2i", 0.076, 0.606, 0.882], ["H", "2i", 0.086, 0.019, 0.128], ["H", "2i", 0.115, 0.089, 0.804], ["H", "2i", 0.221, 0.864, 0.465], ["H", "2i", 0.299, 0.673, 0.855], ["H", "2i", 0.299, 0.875, 0.104], ["H", "2i", 0.303, 0.092, 0.488], ["H", "2i", 0.308, 0.505, 0.467], ["H", "2i", 0.335, 0.618, 0.16], ["H", "2i", 0.367, 0.793, 0.643], ["H", "2i", 0.418, 0.021, 0.676], ["H", "2i", 0.423, 0.424, 0.66], ["H", "2i", 0.478, 0.178, 0.753], ["I", "2i", 0.3523, 0.2511, 0.0768]]}}, "values": {"formation_energy_eV_per_atom": 0.034, "energy_above_hull_meV_per_atom": 195, "cohesive_energy_eV_per_atom": 5.07, "band_gap_eV": 3.87, "gap_is_direct": false, "least_direct_gap_eV": 3.89, "density_g_per_cm3": 1.97, "volume_Å3_per_atom": 11.5, "magnetic_order": "none", "formation_energy_with_spin_orbit_eV_per_atom": 0.035, "band_gap_with_spin_orbit_eV": 3.8, "least_direct_gap_with_spin_orbit_eV": 3.8, "covalent_groups_of_non_metals_per_formula_unit": {"C6H5": 3}, "dimensions_of_bonding": 0, "is_polar": false, "nearest_neighbours_Å": {"C–H": 1.08, "C–C": 1.39, "Sn–C": 2.13, "Sn–I": 2.75}, "neighbours": {"Sn": "3 C at 2.13 Å and 1 I at 2.75 Å [SnC₃I tetrahedron, angles 107 to 116°]", "C1, C3, C4, C5, C6, C8, C9, C10, C11, C12, C14, C15, C16, C17 and C18": "1 H at 1.08 to 1.09 Å and 2 C at 1.39 to 1.40 Å (C–C–C 120°)", "C2, C7 and C13": "2 C at 1.40 Å (119 to 120° apart) and 1 Sn at 2.13 Å", "H1, H2, H3, H4, H5, H6, H7, H8, H9, H10, H11, H12, H13, H14 and H15": "1 C at 1.08 to 1.09 Å", "I": "1 Sn at 2.75 Å"}, "lowest_mixture_of_other_formulas": [{"formula": "CH4", "space_group": "I-43m", "share_of_atoms": 0.536, "formation_energy_eV_per_atom": -0.258, "structure_is_from": "the Materials Project"}, {"formula": "C", "share_of_atoms": 0.407}, {"formula": "SnI2", "space_group": "P3m1", "share_of_atoms": 0.043, "formation_energy_eV_per_atom": -0.523, "structure_is_by_analogy": true}, {"formula": "Sn", "share_of_atoms": 0.014}], "energy_above_that_mixture_meV_per_atom": 195}, "measured": ["The calculation began from the structure of COD 2003407 (Ng, Acta Crystallographica C, 1995, doi:10.1107/S0108270194012400)."], "notes_on_the_results": {"notes": ["DFT reaches this structure both by itself and after a learned potential has taken the relaxation's first steps. No distortion of lower symmetry was looked for, except any that an order of spins or orbitals brings, so the crystal may be unstable against one.", "Its volume ends 7% smaller than in the measured structure from which it began. The calculation leaves out thermal and zero-point expansion.", "The strongest bonds, judged by their lengths, form separate SnC₁₈H₁₅I groups, and the shortest contact between those is H–H at 2.21 Å. Between atoms other than H it is C–C at 3.18 Å.", "The formation energy is relative to grey Sn, graphite, H₂ molecules and solid I₂.", "No moments survive from a start with parallel spins.", "The band gap is indirect, from a point near k = (−0.17, 0.33, 0.42) to a point near k = (−0.13, 0.21, 0.53). At their nearest, the two edges' k-points lie 0.13 Å⁻¹ apart. The least direct gap lies at a point near k = (−0.19, 0.26, 0.48). Here k is in the reciprocal axes of the conventional cell."]}, "run_times": {"relaxation_and_ground_state": ["The learned potential PET-MAD, first guess at the structure, which DFT may not use (70 atoms): 69 s on 4 vCPUs (AMD EPYC).", "r²SCAN+rVV10 single point, 3 runs (70 atoms): from 10 s (8 k-points) to 26 s (12 k-points, spin-polarised) on 16 vCPUs (Intel Xeon), summing to 55 s.", "r²SCAN+rVV10 relaxation, 4 runs (70 atoms): from 29 s (8 k-points, 8 steps) to 84 s (18 k-points, 10 steps) on 16 vCPUs (Intel Xeon), summing to 4.0 min.", "r²SCAN+rVV10 single point with band energies, 3 runs (70 atoms, 12 k-points): from 30 s (bands at 40 k-points) to 49 s (bands at 69 k-points) on 16 vCPUs (Intel Xeon), summing to 1.9 min.", "r²SCAN+rVV10+SOC single point with band energies (70 atoms, 8 k-points, bands at 15 k-points): 44 s on 16 vCPUs (Intel Xeon).", "Together these used 2.1 vCPU-hours."]}}